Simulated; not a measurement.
{"formula": "MgHfNi2", "space_group": "Fm-3m", "property": "plasma frequency and Fermi velocity", "method": {"name": "r²SCAN", "program": "The DFT code and BoltzTraP2 26.3.1", "known_error": "In our tests on 28 metals, its plasma frequencies missed the measured ones by 13% in the median and were mostly too high, most of all in the magnets Fe and FeSn, at 1.7 and 2.6 times the measured."}, "notes": ["BoltzTraP2 interpolated the bands from 120 irreducible k-points. The sums over the Fermi surface are at 300 K, without spin–orbit coupling. The plasma frequency is Drude's, unscreened. All electrons are taken to have one mean free path λ, which isn't calculated. Correlations that make electrons heavier are left out."], "structure": {"cell": {"a": 6.165}, "sites": [["Mg", "4a", 0, 0, 0], ["Hf", "4b", 0.5, 0.5, 0.5], ["Ni", "8c", 0.25, 0.25, 0.25]], "relaxed_in": "r²SCAN", "starting_structure": "a calculated one from the Alexandria database"}, "values": {"plasma_frequency_eV": 5.86, "rms_fermi_velocity_1e5_m_per_s": 5.46, "resistivity_times_mean_free_path_1e-16_ohm_m2": 8.05}, "ground_state": {"method": "r²SCAN", "program": "dft", "energy_above_hull_meV_per_atom": 51, "magnetic_order": "none"}, "notes_on_the_results": {"notes": ["On their own k-mesh, these sums have 0.65 states per eV and atom at the Fermi level."]}, "run_times": {"this_property": ["r²SCAN single point with band energies, 3 runs (4 atoms, 9×9×9 k-mesh): from 9 s (bands at 56 k-points) to 13 s (bands at 320 k-points) on 4 vCPUs (AMD EPYC), summing to 33 s.", "BoltzTraP2, band interpolation and Boltzmann transport, 2 runs (4 atoms, 4 bands): 7 s (56 irreducible k-points) and 7 s (120 irreducible k-points) on 4 vCPUs (AMD EPYC).", "Together these used 3.1 vCPU-minutes."]}}